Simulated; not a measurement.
{"formula": "Mo3Fe8Ru", "space_group": "P3m1", "property": "Mössbauer parameters", "of": {"nucleus": "99Ru"}, "method": {"name": "r²SCAN", "program": "dft", "known_error": "In our tests its isomer shifts missed 11 measured ones by 0.06 mm/s on average, of a range of 1.9."}, "notes": ["The parameters are for atoms at rest. Velocities are for the γ ray of 89.4 keV. The coupling is eQVzz, for the excited level's tabulated quadrupole moment Q of +231 mb (Stone, IAEA, INDC(NDS)-0833, 2021).", "The hyperfine field rests on the calculated magnetic order, leaves out its orbital and dipolar parts, which can be as large, and isn't given as a value. In our tests on two oxides, with parallel spins, it was 0.9 and 2.9 times the measured one.", "The isomer shift is against Ru metal, from the density at the nucleus by a straight line that is fitted to the measured shifts of 11 sites. Four of those are complex ions, which we calculated in salts of our own choice. We haven't compared this nucleus's calculated couplings with measured ones.", "The gradients are those of the magnetic state, whose order, uneven filling of the orbitals or slight distortion can give a site a gradient or an asymmetry that the structure's symmetry forbids.", "The remaining notes are on the crystal's structure and ground state.", "r²SCAN puts the magnetic metals Cr, Fe and Co too low in energy beside many of their compounds, so one that has been made can seem unstable, most of all where that element is among its competing phases.", "r²SCAN can give a metal moments that are too large, or that the real one lacks, and can choose the wrong order."], "caution": "The crystal's structure or ground state is in some doubt; see the notes after the results.", "structure": {"cell": {"a": 4.796, "c": 7.771}, "sites": [["Mo", "1a", 0, 0, 0], ["Mo", "1a", 0, 0, 0.3731], ["Mo", "1b", "1/3", "2/3", 0.4987], ["Fe", "1c", "2/3", "1/3", 0.4358], ["Fe", "1c", "2/3", "1/3", 0.9362], ["Fe", "3d", 0.4968, 0.5032, 0.1846], ["Fe", "3d", 0.8363, 0.1637, 0.6883], ["Ru", "1b", "1/3", "2/3", 0.8774]], "relaxed_in": "r²SCAN", "starting_structure": "a calculated one from the Alexandria database"}, "values": {"sites": {"Ru": {"isomer_shift_mm_per_s": -0.19, "quadrupole_coupling_mm_per_s": 0.04, "Vzz_1e21_V_per_m2": 0.54, "asymmetry": 0, "Vzz_axis": "along c (towards a neighbouring Mo)", "contact_hyperfine_field_T": null}}}, "ground_state": {"method": "r²SCAN", "program": "dft", "energy_above_hull_meV_per_atom": 155, "magnetic_order": "ferromagnetic"}, "notes_on_the_results": {"notes": ["At Ru the calculation gives a contact hyperfine field of −44.2 T, counted as positive along the crystal's net spin moment.", "By Löwdin's projections, Ru's d orbitals hold 7.36 electrons, and dxy + dx²−y² − (dxz + dyz)/2 − dz² is +0.03, with z along the axis of Vzz. These counts move charge from anions to cations, so they compare only between sites with like neighbours, and to about 0.03 electron. A positive imbalance makes Vzz more positive, but uneven p orbitals, which aren't counted, often outweigh it.", "The remaining notes are on the crystal's structure and ground state.", "The ground state leaves out spin–orbit coupling, which is strong on Ru, and can change or remove the moments, and with them the order and any gap."]}, "run_times": {"this_property": ["r²SCAN single point with electric field gradients, 2 runs (12 atoms, spin-polarised): 68 s (1,352 k-points) and 1.9 min (756 k-points) on 16 vCPUs.", "r²SCAN single point (12 atoms, 864 k-points, spin-polarised): 95 s on 16 vCPUs (Intel Xeon).", "Together these used 73 vCPU-minutes."]}}